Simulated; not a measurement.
{"formula": "Nb12InSn3", "space_group": "Pmmm", "property": "relaxed structure and formation energy", "method": {"name": "r²SCAN", "program": "dft", "known_error": "On alloys and other crystals with few anions or none in our tests, it missed measured formation enthalpies by 0.05 eV per atom and volumes by 1.5% on average. Its competing phases and elements may have used any of our builds. Put on one zero, their energies agreed within 0.13 meV per atom in nine of ten, but about one magnetic run in fifty ended in another state."}, "notes": ["A learned potential took the relaxation's first steps, and DFT finished it. No distortion of lower symmetry was looked for, except any that an order of spins or orbitals brings, so the crystal may be unstable against one.", "The values with spin–orbit coupling rest on a further run, with no atom moved and the spins started along c. All the others leave it out.", "The hull is built from a list of measured and predicted phases of these elements, in the same method. Most of those were relaxed by a learned potential and then loosely by DFT, which in a few left the potential's cell as it was.", "In our tests the cohesive energies of 22 transition metals missed by 0.4 eV per atom on average, and a compound carries its elements' errors in proportion.", "The states at the Fermi level are averaged over about 0.1 eV.", "A label such as Nb1 counts that element's sites, in the structure's order.", "The formation energy is relative to bcc Nb, tetragonal In and grey Sn.", "Our list of phases has no other structure of this formula, so none was compared.", "The relaxed crystal is itself among the listed phases, one from the Materials Project.", "r²SCAN puts grey tin, the reference for Sn, about 0.1 eV per atom too far below white tin, the metal (against the real difference in Mehl et al., arXiv:2010.07168). So a metal's formation energy can be about 0.1 eV too high for each Sn atom, as our fit to measured intermetallics also finds, with a wide scatter. That changes its energy above the hull only where elemental Sn is a competing phase."], "caution": "Some of these results are doubtful; see the notes after them.", "values": {"formation_energy_eV_per_atom": -0.18, "energy_above_hull_meV_per_atom": 11, "cohesive_energy_eV_per_atom": 5.77, "band_gap_eV": 0.0, "states_at_fermi_level_per_eV_per_atom": 1.43, "unenhanced_sommerfeld_coefficient_mJ_per_K2_per_mol_of_atoms": 3.36, "density_g_per_cm3": 8.82, "volume_Å3_per_atom": 18.67, "magnetic_order": "ferromagnetic", "kind_of_order_is_decided_in_this_method": false, "net_moment_μB_per_formula_unit": 2.29, "formation_energy_with_spin_orbit_eV_per_atom": -0.182, "band_gap_with_spin_orbit_eV": 0.0, "dimensions_of_bonding": 3, "is_polar": false, "nearest_neighbours_Å": {"Nb–Nb": 2.64, "Nb–Sn": 2.96, "Nb–In": 2.97}, "neighbours": {"Nb1 and Nb3": "10 Nb (2 at 2.64 to 2.67 and 8 at 3.24 to 3.26 Å), 2 Sn at 2.97 Å and 2 In at 2.97 Å", "Nb2 and Nb4": "10 Nb (2 at 2.64 to 2.67 and 8 at 3.24 to 3.25 Å) and 4 Sn at 2.96 to 2.97 Å", "Nb5": "10 Nb (2 at 2.64 to 2.66 and 8 at 3.24 to 3.26 Å), 3 Sn at 2.96 Å and 1 In at 2.98 Å", "In": "12 Nb (8 at 2.97 and 4 at 2.98 Å) [icosahedron]", "Sn1 and Sn2": "12 Nb at 2.96 to 2.97 Å [icosahedron]"}, "lowest_mixture_of_other_formulas": [{"formula": "Nb3Sn", "space_group": "Pm-3n", "share_of_atoms": 0.75, "formation_energy_eV_per_atom": -0.226, "structure_is_from": "the Materials Project"}, {"formula": "Nb3In", "space_group": "P4/mmm", "share_of_atoms": 0.25, "formation_energy_eV_per_atom": -0.085, "structure_is_from": "Alexandria"}], "energy_above_that_mixture_meV_per_atom": 11}, "structure": {"cell": {"a": 5.307, "b": 5.302, "c": 10.615}, "sites": [["Nb", "2i", 0.2488, 0, 0], ["Nb", "2j", 0.2485, 0, 0.5], ["Nb", "2r", 0, 0.5, 0.1247], ["Nb", "2r", 0, 0.5, 0.374], ["Nb", "4v", 0.5, 0.2489, 0.2506], ["In", "1f", 0.5, 0.5, 0], ["Sn", "1h", 0.5, 0.5, 0.5], ["Sn", "2q", 0, 0, 0.2502]], "relaxed_in": "r²SCAN", "before_relaxation": {"source": "a calculated one from the Materials Project", "space_group": "Pmmm", "cell": {"a": 5.326, "b": 5.363, "c": 10.608}, "sites": [["Nb", "2i", 0.2478, 0, 0], ["Nb", "2j", 0.2519, 0, 0.5], ["Nb", "2r", 0, 0.5, 0.1283], ["Nb", "2r", 0, 0.5, 0.3706], ["Nb", "4v", 0.5, 0.2438, 0.2511], ["In", "1f", 0.5, 0.5, 0], ["Sn", "1h", 0.5, 0.5, 0.5], ["Sn", "2q", 0, 0, 0.2502]]}}, "notes_on_the_results": {"notes": ["The magnetic order is undecided, since the lowest states are too close to rank with confidence. DFT often gives a metal weak moments that the real one lacks, so this one's may not be real.", "Its states at the Fermi level have no value with spin–orbit coupling, since the ground state and the further runs with it and without it don't all have the same net moment, which may or may not be the coupling's doing."]}, "run_times": {"relaxation_and_ground_state": ["The learned potential PET-MAD, first guess at the structure, which DFT may not use (16 atoms): 11 s on 4 vCPUs (Intel Xeon).", "r²SCAN single point, 2 runs (16 atoms): 13 s (144 k-points, light settings) and 16 s (36 k-points, spin-polarised) on 4 vCPUs (AMD EPYC).", "r²SCAN single point, 11 runs (16 atoms): from 12 s to 75 s (both of those: 144 k-points, spin-polarised, light settings) on 16 vCPUs (AMD EPYC), summing to 3.7 min.", "r²SCAN relaxation (16 atoms, 144 k-points, spin-polarised, 6 steps): 29 s on 16 vCPUs (AMD EPYC).", "r²SCAN single point with band energies (16 atoms, 294 k-points, bands at 162 k-points, spin-polarised): 41 s on 16 vCPUs (AMD EPYC).", "r²SCAN single point with density of states, 2 runs (16 atoms, 64 k-points, 512-point k-mesh for the density of states, spin-polarised): 27 to 30 s each on 16 vCPUs (AMD EPYC).", "r²SCAN+SOC single point with density of states (16 atoms, 64 k-points, 512-point k-mesh for the density of states): 77 s on 16 vCPUs (AMD EPYC).", "Together these used 1.9 vCPU-hours."]}}